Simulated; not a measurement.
{"material": "P-6m2 LiPd(0001) on Fd-3m TiW(100) [bcc (100)]", "family": "joints between two conductors", "design": {"substrate": "TiW", "film": "LiPd", "fit": 1}, "method": "One abrupt interface between two stoichiometric slabs in vacuum, at 0 K, with the film strained to the substrate. Indices are on the axes of each space group's standard setting. Each crystal was relaxed beforehand in r²SCAN+rVV10 in VASP. The learned potential PET-MAD ranked its faces and endings, and with D3 chose the arrangement, and but for magnetic metals and some other magnets set the film's thinning and inner displacements and each slab's far face, which DFT holds as they are. r²SCAN+rVV10 in our DFT code (PAW, 480 eV, dipole correction) relaxed up to 6 Å on each side of the interface, and the same atoms of each slab alone, for up to three pairs of endings. The values are those of the pair with the highest work of separation less the cost of its two cuts, which is the potential's less what the bare slabs gain in DFT.", "check_against_measurements": {"summary": "The works were compared with published values for 30 pairs. The 6 pairs of solid elements, whose values rest on estimated surface energies, were 0.27 J/m² off (root mean square), but the 24 of a metal on a carbide, nitride or boride, mostly measured as liquid drops and then raised by 28% (the median by which the solid metals' calculated surface energies exceed their liquids' measured surface tensions), were 1.3 J/m² too high on average, and their differences hardly beat predicting none (1.15 against 1.26 J/m²). The work functions of 41 faces, nearly all of elements, were 0.31 eV off, and 0.11 eV too low on average. Works between other compounds, and the distance, are unchecked. About a fifth of the library was added after this comparison: most of its magnets, ordered alloys and semimetals, every crystal of over 24 atoms, and those with Pr, Nd or a noble gas.", "properties": {"work of separation": {"bar": "missed, with an error in a change of 1.18 J/m², against a bar of 0.45 and 1.44 for predicting no change", "least_change_taken_as_resolved": "1.45 J/m²"}, "contact potential": {"bar": "missed, with an error in a change of 0.41 eV, against a bar of 0.30 and 0.82 for predicting no change", "least_change_taken_as_resolved": "0.45 eV"}}}, "warnings": ["TiW is a small ordered cell, which stands for a crystal whose mixed atoms are usually disordered.", "Nothing tests how far the two crystals would react in time, or whether this interface could be grown. Other faces, endings or oxygen contents can give very different values."], "caution": "Some of these results are doubtful; see the notes after them.", "substrate": {"formula": "TiW", "space_group": "Fd-3m", "lattice_lengths_A": [6.341, 6.341, 6.341], "face": "(100)", "cells_in_the_ending": 1, "outer_planes_before_relaxing": "TiW, TiW at 1.6 Å", "on_the_relaxed_bare_face": "each element's outermost atom lies at a depth of 0.0 Å for Ti and 0.2 Å for W", "bare_work_function_eV": 3.84}, "film": {"formula": "LiPd", "space_group": "P-6m2", "lattice_lengths_A": [2.76, 2.76, 4.127], "face": "(0001)", "cells_in_the_ending": 1, "outer_planes_before_relaxing": "Pd, Li at 2.1 Å", "on_the_relaxed_bare_face": "each element's outermost atom lies at a depth of 0.0 Å for Pd and 2.0 Å for Li", "note": "The lattice lengths are the unstrained crystal's, and the bare levels the strained film's.", "bare_work_function_eV": 5.26}, "fit": "15 cells of LiPd(0001) on 5 of TiW(100), with [52-70] along [01-3], in 100.5 Å² and 170 atoms; the film is strained by +2.7% and −1.1% in the plane and −0.3% along its normal", "values": {"work_of_separation_J_per_m2": 4.04, "shortest_distance_across_A": 2.49, "contact_potential_eV": 1.42}, "standard_errors": {}, "definitions": {"work_of_separation_J_per_m2": "The energy to part the interface into two relaxed slabs, with the film still strained.", "shortest_distance_across_A": "The shortest distance between an atom of the substrate and one of the film.", "contact_potential_eV": "The film's work function less the substrate's, on the bare faces that join."}, "search": ["the learned potential PET-MAD, with D3's dispersion, relaxed 32 placings of 2 pairs of endings, and has a work of separation of 4.62 J/m² for this one", "TiW ends, before relaxing and in one cell of its face, in TiW, TiW at 1.6 Å", "LiPd ends, before relaxing and in one cell of its face, in Pd, Li at 2.1 Å", "TiW's indices are on its ordered cell's axes, and its (100) is the (100) face of its parent bcc"], "other_endings": [], "bonding": "shortest distance across 2.49 Å (Pd–Ti, the film's atom first); contacts within 1.17 times their covalent radii and 0.7 Å of both atoms' shortest: Pd–Ti 26.9 per nm² at 2.49–3.24 Å, Pd–W 24.9 per nm² at 2.57–3.23 Å", "structure": {"cell_A": [[4.484, 8.968, 0.0], [-8.968, 4.484, 0.0], [0.0, 0.0, 38.4]], "symbols": "Ti W Ti W Ti W Ti W Ti W Ti W Ti W Ti W Ti W Ti W Ti W Ti W Ti W Ti W Ti W Ti W Ti W Ti W Ti W Ti W Ti W Ti W Ti W Ti W Ti W Ti W Ti W Ti W Ti W Ti W Ti W Ti W Ti W Ti W Ti W Ti W Ti W Ti W Ti W Ti W Li Pd Li Pd Li Pd Li Pd Li Pd Li Pd Li Pd Li Pd Li Pd Li Pd Li Pd Li Pd Li Pd Li Pd Li Pd Li Pd Li Pd Li Pd Li Pd Li Pd Li Pd Li Pd Li Pd Li Pd Li Pd Li Pd Li Pd Li Pd Li Pd Li Pd Li Pd Li Pd Li Pd Li Pd Li Pd Li Pd Li Pd Li Pd Li Pd Li Pd Li Pd Li Pd Li Pd Li Pd Li Pd", "substrate_atoms": 80, "positions_from_the_learned_potential_A": [[-2.24, 4.48, 7.6], [-4.48, 6.73, 7.85], [-2.24, 6.72, 9.18], [-4.48, 4.48, 9.2], [-4.49, 6.73, 10.77], [-2.24, 4.48, 10.81], [-4.48, 4.48, 12.38], [-2.24, 6.73, 12.38], [-2.24, 4.49, 13.95], [-4.5, 6.73, 13.96], [-2.25, 6.73, 15.55], [-4.49, 4.51, 15.53], [-4.49, 6.76, 17.18], [-2.24, 4.49, 17.09], [-4.32, 4.49, 18.98], [-2.18, 6.74, 18.54], [-2.24, 8.97, 7.6], [-4.48, 11.21, 7.85], [-2.24, 11.21, 9.18], [-4.48, 8.97, 9.2], [-4.49, 11.21, 10.77], [-2.24, 8.97, 10.81], [-4.48, 8.97, 12.38], [-2.24, 11.21, 12.38], [-2.25, 8.97, 13.94], [-4.48, 11.21, 13.95], [-2.22, 11.23, 15.54], [-4.5, 8.95, 15.53], [-4.48, 11.22, 17.03], [-2.24, 8.96, 17.07], [-4.39, 9.23, 18.9], [-2.23, 11.15, 18.52], [-6.72, 4.48, 7.6], [-0.0, 2.24, 7.85], [-6.73, 6.72, 9.18], [-4.48, 13.45, 9.2], [-0.0, 2.24, 10.77], [-6.73, 4.48, 10.81], [-0.0, 0.0, 12.38], [-6.73, 6.73, 12.38], [-6.72, 4.5, 13.95], [0.01, 2.24, 13.96], [-6.72, 6.73, 15.62], [-8.95, 4.5, 15.53], [0.01, 2.22, 17.17], [-6.71, 4.5, 17.15], [-4.56, 13.18, 18.92], [-6.73, 6.74, 18.71], [-6.72, 8.97, 7.6], [-0.0, 6.73, 7.85], [2.24, 6.72, 9.18], [0.0, 4.48, 9.2], [-0.0, 6.73, 10.77], [-6.73, 8.97, 10.81], [0.0, 4.48, 12.38], [2.24, 6.73, 12.38], [-6.73, 8.96, 13.95], [-0.0, 6.71, 13.94], [2.22, 6.72, 15.54], [0.01, 4.46, 15.53], [0.02, 6.7, 17.09], [2.24, 4.49, 17.15], [-0.16, 4.45, 18.96], [2.25, 6.8, 18.51], [2.25, 8.97, 7.6], [-0.0, 11.21, 7.85], [-2.24, 2.24, 9.18], [0.0, 8.97, 9.2], [-0.0, 11.21, 10.77], [2.24, 8.97, 10.81], [-0.0, 8.97, 12.38], [-2.24, 2.24, 12.38], [2.25, 8.97, 13.93], [-4.48, 2.26, 13.94], [-2.23, 2.24, 15.54], [-0.0, 8.97, 15.49], [-4.5, 2.28, 17.08], [2.23, 8.99, 17.06], [-0.03, 8.98, 18.75], [-2.32, 2.26, 18.52], [0.71, 10.68, 30.8], [-2.65, 2.84, 28.91], [0.71, 10.68, 26.86], [-2.63, 2.8, 24.91], [-3.75, 2.07, 22.81], [-2.38, 3.13, 20.91], [-3.17, 4.4, 30.8], [-2.06, 5.53, 28.91], [-3.17, 4.4, 26.86], [-2.08, 5.6, 24.97], [-2.56, 4.41, 23.06], [-2.14, 5.75, 20.89], [-2.57, 7.09, 30.8], [-1.46, 8.23, 28.91], [-2.58, 7.09, 26.86], [-1.42, 8.22, 24.72], [-2.94, 7.28, 22.7], [-2.05, 8.64, 20.38], [2.81, 8.89, 30.8], [-0.56, 1.05, 28.91], [2.8, 8.88, 26.86], [-0.56, 1.02, 24.83], [2.73, 8.89, 22.75], [-0.11, 1.95, 20.07], [-1.08, 2.61, 30.8], [0.04, 3.74, 28.91], [-1.08, 2.61, 26.86], [-0.04, 3.8, 24.84], [-0.79, 2.41, 22.85], [0.03, 4.31, 21.54], [-0.48, 5.3, 30.8], [0.63, 6.43, 28.91], [-0.48, 5.3, 26.86], [0.67, 6.44, 24.91], [-0.68, 6.24, 22.96], [0.27, 6.81, 20.22], [0.12, 7.99, 30.8], [1.23, 9.12, 28.91], [0.11, 7.99, 26.86], [1.19, 9.11, 24.7], [0.1, 8.6, 22.07], [2.0, 9.26, 20.28], [-4.07, 11.58, 30.8], [-7.44, 3.74, 28.91], [-4.07, 11.57, 26.86], [-7.44, 3.73, 24.83], [-4.29, 11.44, 23.06], [-6.74, 4.39, 20.07], [-7.95, 5.3, 30.8], [-6.84, 6.43, 28.91], [-7.96, 5.3, 26.86], [-6.91, 6.41, 24.85], [-7.99, 4.96, 22.56], [-6.76, 6.76, 21.4], [1.61, 3.51, 30.8], [-6.24, 9.12, 28.91], [1.61, 3.5, 26.86], [-6.16, 9.16, 24.88], [1.66, 3.69, 23.16], [2.26, 4.63, 20.08], [2.21, 6.2, 30.8], [3.32, 7.33, 28.91], [2.21, 6.19, 26.86], [3.28, 7.35, 24.88], [1.86, 6.22, 22.74], [3.28, 7.02, 20.91], [-5.86, 3.51, 30.8], [-4.75, 4.64, 28.91], [-5.86, 3.5, 26.86], [-4.72, 4.59, 24.77], [-6.07, 3.3, 22.75], [-4.52, 4.68, 21.55], [-5.26, 6.2, 30.8], [-4.15, 7.33, 28.91], [-5.27, 6.19, 26.86], [-4.14, 7.36, 24.91], [-5.25, 6.3, 23.13], [-4.41, 7.01, 20.09], [-4.67, 8.89, 30.8], [-3.55, 10.02, 28.91], [-4.67, 8.88, 26.86], [-3.53, 9.99, 24.83], [-4.86, 9.02, 22.05], [-3.18, 10.99, 20.93], [-1.98, 9.78, 30.8], [-0.86, 10.92, 28.91], [-1.98, 9.78, 26.86], [-0.86, 10.9, 24.82], [-2.04, 9.77, 22.82], [-0.34, 11.05, 20.34]], "relaxed_positions_A": [[-2.24, 4.48, 7.6], [-4.48, 6.73, 7.85], [-2.24, 6.72, 9.18], [-4.48, 4.48, 9.2], [-4.49, 6.73, 10.77], [-2.24, 4.48, 10.81], [-4.48, 4.48, 12.38], [-2.24, 6.73, 12.38], [-2.24, 4.48, 13.96], [-4.49, 6.73, 13.97], [-2.24, 6.72, 15.56], [-4.49, 4.5, 15.56], [-4.49, 6.76, 17.17], [-2.24, 4.49, 17.11], [-4.36, 4.5, 18.93], [-2.17, 6.72, 18.54], [-2.24, 8.97, 7.6], [-4.48, 11.21, 7.85], [-2.24, 11.21, 9.18], [-4.48, 8.97, 9.2], [-4.49, 11.21, 10.77], [-2.24, 8.97, 10.81], [-4.48, 8.97, 12.38], [-2.24, 11.21, 12.38], [-2.25, 8.97, 13.94], [-4.48, 11.21, 13.94], [-2.22, 11.23, 15.55], [-4.49, 8.96, 15.54], [-4.48, 11.22, 17.04], [-2.24, 8.95, 17.08], [-4.42, 9.2, 18.85], [-2.26, 11.15, 18.52], [-6.72, 4.48, 7.6], [-0.0, 2.24, 7.85], [-6.73, 6.72, 9.18], [-4.48, 13.45, 9.2], [-0.0, 2.24, 10.77], [-6.73, 4.48, 10.81], [0.0, 0.0, 12.38], [-6.73, 6.73, 12.38], [-6.72, 4.51, 13.97], [0.0, 2.24, 13.97], [-6.72, 6.73, 15.62], [-8.96, 4.5, 15.55], [0.0, 2.21, 17.17], [-6.71, 4.51, 17.14], [-4.55, 13.23, 18.86], [-6.72, 6.75, 18.7], [-6.72, 8.97, 7.6], [-0.0, 6.73, 7.85], [2.24, 6.72, 9.18], [0.0, 4.48, 9.2], [-0.0, 6.73, 10.77], [-6.73, 8.97, 10.81], [0.0, 4.48, 12.38], [2.24, 6.73, 12.38], [-6.73, 8.95, 13.96], [0.0, 6.72, 13.94], [2.23, 6.71, 15.54], [0.01, 4.47, 15.56], [0.03, 6.7, 17.11], [2.23, 4.47, 17.14], [-0.13, 4.45, 18.93], [2.27, 6.8, 18.49], [2.25, 8.97, 7.6], [-0.0, 11.21, 7.85], [-2.24, 2.24, 9.18], [0.0, 8.97, 9.2], [-0.0, 11.21, 10.77], [2.24, 8.97, 10.81], [0.0, 8.97, 12.38], [-2.24, 2.24, 12.38], [2.25, 8.97, 13.94], [-4.48, 2.25, 13.94], [-2.25, 2.25, 15.57], [-0.0, 8.97, 15.51], [-4.52, 2.27, 17.12], [2.23, 9.0, 17.08], [-0.02, 8.96, 18.74], [-2.32, 2.26, 18.55], [0.71, 10.68, 30.94], [-2.66, 2.85, 29.04], [0.7, 10.68, 26.99], [-2.63, 2.79, 24.99], [-3.75, 2.06, 22.83], [-2.35, 3.12, 20.97], [-3.18, 4.4, 30.94], [-2.06, 5.54, 29.04], [-3.18, 4.4, 26.99], [-2.07, 5.59, 25.07], [-2.62, 4.42, 23.14], [-2.12, 5.73, 20.91], [-2.58, 7.09, 30.94], [-1.46, 8.23, 29.04], [-2.58, 7.09, 26.99], [-1.43, 8.2, 24.82], [-2.95, 7.28, 22.7], [-2.08, 8.71, 20.3], [2.8, 8.89, 30.94], [-0.57, 1.05, 29.04], [2.8, 8.88, 26.99], [-0.56, 1.0, 24.91], [2.71, 8.85, 22.77], [-0.1, 1.94, 20.09], [-1.09, 2.61, 30.94], [0.03, 3.74, 29.04], [-1.09, 2.61, 26.99], [-0.04, 3.77, 24.96], [-0.82, 2.4, 22.89], [0.05, 4.29, 21.55], [-0.49, 5.3, 30.94], [0.63, 6.43, 29.04], [-0.49, 5.3, 26.99], [0.66, 6.43, 25.0], [-0.67, 6.22, 23.0], [0.25, 6.8, 20.19], [0.11, 7.99, 30.94], [1.23, 9.12, 29.04], [0.11, 7.99, 26.99], [1.18, 9.11, 24.8], [0.08, 8.6, 22.01], [2.04, 9.19, 20.23], [-4.08, 11.58, 30.94], [-7.44, 3.74, 29.04], [-4.08, 11.57, 26.99], [-7.45, 3.72, 24.94], [-4.3, 11.42, 23.14], [-6.74, 4.4, 20.07], [-7.96, 5.3, 30.94], [-6.85, 6.43, 29.04], [-7.96, 5.3, 26.99], [-6.9, 6.4, 24.98], [-7.99, 4.96, 22.56], [-6.73, 6.78, 21.4], [1.6, 3.51, 30.94], [-6.25, 9.12, 29.04], [1.6, 3.5, 26.99], [-6.17, 9.16, 24.99], [1.65, 3.64, 23.24], [2.26, 4.65, 20.08], [2.2, 6.2, 30.94], [3.32, 7.33, 29.04], [2.2, 6.19, 26.99], [3.26, 7.34, 24.99], [1.89, 6.2, 22.73], [3.36, 7.01, 20.89], [-5.87, 3.51, 30.94], [-4.75, 4.64, 29.04], [-5.87, 3.5, 26.99], [-4.73, 4.58, 24.91], [-6.06, 3.32, 22.81], [-4.5, 4.67, 21.52], [-5.27, 6.2, 30.94], [-4.16, 7.33, 29.04], [-5.27, 6.19, 26.99], [-4.14, 7.35, 24.99], [-5.27, 6.23, 23.19], [-4.38, 7.01, 20.09], [-4.67, 8.89, 30.94], [-3.56, 10.02, 29.04], [-4.68, 8.88, 26.99], [-3.54, 9.98, 24.96], [-4.88, 9.0, 22.07], [-3.12, 11.03, 21.01], [-1.98, 9.78, 30.94], [-0.87, 10.92, 29.04], [-1.99, 9.78, 26.99], [-0.87, 10.89, 24.92], [-2.05, 9.76, 22.89], [-0.27, 11.06, 20.26]], "largest_force_eV_per_A": 0.02}, "notes_on_the_results": {"warnings": ["The joined cell has rearranged, moving an atom of Pd in LiPd by 1.3 Å, and another search could end elsewhere."]}, "run_times": ["structure search with the learned potential PET-MAD and D3 (170 atoms): 185 s on 16 vCPUs (Intel Xeon).", "r²SCAN+rVV10 relaxation of a slab in our DFT code, 3 runs (80 to 170 atoms): 76 to 451 s each on 16 vCPUs (AMD EPYC, Intel Xeon).", "r²SCAN+rVV10 single point of a slab in our DFT code (170 atoms): 431 s on 60 vCPUs (Intel Xeon).", "r²SCAN+rVV10 single point of a slab in our DFT code, 2 runs (80 to 90 atoms): 88 to 147 s each on 16 vCPUs (AMD EPYC)."]}